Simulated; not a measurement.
{"formula": "TiNi5Pt6", "space_group": "C2/m", "property": "magnetic ground state among collinear orders", "method": {"name": "r²SCAN", "program": "dft", "known_error": "On metals of V to Ni other than oxides and halides in our tests, it told rightly whether a magnet has a net moment or is an antiferromagnet in 82 of 96, made strong magnets' net moments 14% too large on average, and gave moments to 13 of 22 that have no magnetic order. Its competing phases and elements may have used any of our builds. Put on one zero, their energies agreed within 0.13 meV per atom in nine of ten, but about one magnetic run in fifty ended in another state."}, "notes": ["The moments are spins alone, and a site's is that within a sphere whose radius is about 0.4 of its atom's shortest bond.", "A label such as Ni1 counts that element's sites, in the structure's order.", "The values with spin–orbit coupling rest on a further run, with no atom moved and the spins started along c. All the others leave it out.", "Moments that are too large can reverse the polarisation's sign, as they do in iron.", "In our tests r²SCAN made most magnetic metals' net moments too large, a few by over half. A weak moment can be several times too large, and even a large one may not be real."], "caution": "Some of these results are doubtful; see the notes after them.", "structure": {"cell": {"a": 13.053, "b": 5.453, "c": 4.538, "beta": 93.23}, "sites": [["Ti", "2a", 0, 0, 0], ["Ni", "2b", 0, 0.5, 0], ["Ni", "4i", 0.1648, 0, 0.6643], ["Ni", "4i", 0.3333, 0, 0.3312], ["Pt", "4h", 0, 0.2531, 0.5], ["Pt", "8j", 0.167, 0.2514, 0.1664]], "relaxed_in": "r²SCAN", "starting_structure": "a calculated one from the Alexandria database"}, "values": {"magnetic_order": "ferromagnetic", "kind_of_order_is_decided_in_this_method": true, "net_moment_μB_per_formula_unit": 5.37, "magnetisation_T": 0.39, "site_moments_μB": {"Ti": -0.17, "Ni1": 0.82, "Ni2": 0.93, "Ni3": 0.9, "Pt1": 0.21, "Pt2": 0.26}, "spin_polarisation_at_fermi_level_percent": -56, "with_spin_orbit": {"sizes_of_spin_moments_μB": {"Ti": 0.16, "Ni": {"from": 0.79, "to": 0.9}, "Pt": 0.24}, "net_spin_moment_μB_per_formula_unit": 5.22}, "without_it_on_the_same_k_points": {"sizes_of_spin_moments_μB": {"Ti": 0.17, "Ni": {"from": 0.82, "to": 0.93}, "Pt": 0.24}, "net_spin_moment_μB_per_formula_unit": 5.34}, "list_of_orders": [{"order": "parallel spins", "energy_meV_per_magnetic_atom": 0}, {"order": "spins opposed in none of the Ni1–Ni3 pairs at 2.71 Å, none of the Ni2–Ni3 pairs at 2.73 Å and half of the Ni1–Ni3 pairs at 3.63 Å", "energy_meV_per_magnetic_atom": 16.9}, {"order": "spins opposed in none of the Ni1–Ni3 pairs at 2.71 Å, none of the Ni2–Ni3 pairs at 2.73 Å and all of the Ni1–Ni3 pairs at 3.63 Å", "energy_meV_per_magnetic_atom": 27}, {"order": "spins opposed in all of the Ni1–Ni3 pairs at 2.71 Å, all of the Ni2–Ni3 pairs at 2.73 Å and all of the Ni1–Ni3 pairs at 3.63 Å", "energy_meV_per_magnetic_atom": 32}]}, "ground_state": {"method": "r²SCAN", "program": "dft", "energy_above_hull_meV_per_atom": 28}, "notes_on_the_results": {"notes": ["By their coarse meshes of k-points, the list's energies can be several meV off.", "The polarisation is averaged over about 0.1 eV, and is negative since it favours the minority spin.", "Another structure of this formula, one from Alexandria in space group Cmmm, lies 19 meV per atom below the crystal.", "This is the lowest state found from 28 collinear starts. The list's distances and energies, per Ni, are from rougher runs with fewer k-points, on the structure relaxed from parallel spins. With the two compared states relaxed and with the full k-points, the best other state of short period (spins opposed in none of the Ni1–Ni3 pairs at 2.71 Å, none of Ni2–Ni3 at 2.73 Å and all of Ni1–Ni3 at 3.63 Å) lies 25 meV per Ni higher. An order that turns over less often, as with two layers up and two down, or unevenly, as with one spin in four, lies closer to parallel spins, at +15.8 meV per Ni with the full k-points, but isn't counted as the best other state. The list leaves out further states, from +33 up."]}}